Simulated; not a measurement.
{"material": "amorphous SiO₂/largely crystalline HfO₂ with an oxide layer of 75% Tb and 25% Ti", "family": "dipole layers between amorphous silica and largely crystalline hafnia", "design": {"dopant": "Ti", "codopant": "Tb", "share": 75}, "added_cations_1e14_per_cm2": {"Tb": 5.44, "Ti": 1.81}, "method": "Learned potentials made this structure. NEP89 quenched the two films, and PET-MAD relaxed them, and then, with every mass set to 25 u, melted the middle of the stack at 5000 K, held it at 3200 K for 4.5 ps, cooled it to 1400 K in 9 ps and then to 100 K, and relaxed it. r²SCAN in our DFT code at 500 eV (PAW, Γ point, dipole correction) then relaxed it for up to 12 steps, towards 0.12 eV/Å. Atoms tagged 0 stayed where the potentials put them, and those tagged 2 moved as one body. The undoped stacks' and crystalline oxides' values were calculated beforehand in our DFT code, with the same PAW files. A threshold shift is the vacuum step of a blank, which is the same stack with a layer of HfO₂, less this stack's. The learned potential is poor for open 4f shells, so it melted Y in place of Tb, and only the DFT relaxation tells the two apart. There Tb is trivalent, with its 4f electrons held in the core, so their levels are left out of the gap.", "check_against_measurements": "This method missed its check: for six elements, differences between mean shifts were 0.32 V off, where 0.25 was allowed and predicting no change gives 0.44. That supports a large change's direction, and not its size. The other quantities are unchecked. No measured shift was compared for Tb. Measured with Ti alone, in other stacks: about +0.25 V for 1 nm of its oxide (Maeng et al., Applied Physics Letters 96, 082905, 2010).", "limits": "There is no silicon channel, gate metal or fixed charge, and the layer was put at the interface by hand. The potentials have no explicit long-range electrostatics. PET-MAD's energies favour large dipoles more than r²SCAN's do, so it probably exaggerates differences between layers. The slab's free faces can set its gap. The melt's height is fixed by an assumed volume for each oxide, which the added thickness mostly repeats.", "note": "This is one small glass. Its step scatters from glass to glass by 0.6 to 1.2 V, depending on the layer, so only the mean of many is a prediction. A state's shares are as our DFT code divides it among the atoms, and another division would give other shares.", "caution": "Some of these results are doubtful; see the notes after them.", "zero_of_the_shifts": "The blank only adds HfO₂ to HfO₂, which should shift nothing, yet its vacuum step lies 0.26 ± 0.05 V from that of the stack with no layer, for an unknown cause. So the zero of these shifts is unsure by about that much, and those from the blank were mostly more negative than the measured ones. This layer's mean shift is negative from the blank and positive from the stack with no layer, so the calculation doesn't show which way it moves a threshold.", "threshold_shift_of_all_cells_V": {"mean": -0.257, "standard_error": 0.068, "cells": 128, "mean_from_the_stack_with_no_layer": 0.008}, "r2SCAN": {"vacuum_step_hafnia_less_silica_eV": -0.945, "slab_gap_eV": 3.884, "highest_filled_state_shares": {"O": 0.94, "Si": 0.0, "Hf": 0.03, "Tb": 0.01, "Ti": 0.01}, "lowest_empty_state_shares": {"O": 0.21, "Si": 0.02, "Hf": 0.0, "Tb": 0.01, "Ti": 0.76}, "threshold_shift_V": -0.451, "largest_force_left_eV_per_angstrom": 0.117, "dopants": {"Tb": {"effective_coordination_number": 5.43, "oxygen_bond_angstrom": 2.266, "share_of_its_oxygens_on_Si": 0.27, "share_of_its_oxygens_on_Hf": 0.62}, "Ti": {"effective_coordination_number": 4.14, "oxygen_bond_angstrom": 1.845, "share_of_its_oxygens_on_Si": 0.67, "share_of_its_oxygens_on_Hf": 0.0}}, "Si_O_Si_bridges": 43, "oxygens_on_one_Si": 10, "O_O_bonds": 0}, "structure_from_the_learned_potentials": {"cell_angstrom": [10.5, 10.5, 29.0], "elements": "O O Si O Si O O O O O Si Si O O O O O O O Si O O Si O O O O O Si O O O O Si O Si O Si O O Si O O O Si O O O Si O Si Si Si Si Si O O O O O O O O O Si Si Si Si O Si O Si O O O Hf O O O O O O O Hf Hf O O O O O Hf Hf O O O O O O Hf Hf O O Hf O Hf O O Hf Hf O Hf Hf O O Hf O Hf O O Hf O O O O O O Hf O Hf O O Hf O O O Hf O Hf Hf O O Hf Hf O Tb O Tb Ti O O Ti Tb O O O O O O Tb O Tb O O O Tb", "tags": "111011001000011111000100110010101011101010011011010000000011000001111111212212121112222111212211112111111221122112221222212122221122111211222112111111111111111111111", "positions_angstrom": [[1.885, 3.725, 12.086], [10.217, 4.715, 9.394], [2.308, 0.437, 9.32], [2.556, 7.418, 8.579], [7.045, 3.042, 13.62], [7.631, 3.685, 15.034], [2.048, 0.667, 7.752], [3.734, 3.728, 5.819], [1.623, 9.525, 9.734], [0.396, 8.59, 7.535], [4.088, 7.032, 8.229], [5.14, 9.681, 6.7], [4.251, 5.845, 7.142], [3.901, 2.03, 11.739], [5.304, 0.023, 11.951], [7.998, 1.763, 13.184], [0.034, 7.393, 9.674], [0.796, 5.909, 11.536], [7.866, 5.01, 7.43], [4.957, 4.532, 6.503], [5.914, 10.472, 7.902], [8.147, 0.065, 9.286], [1.022, 4.642, 8.393], [4.654, 8.32, 7.439], [6.214, 1.681, 10.192], [6.376, 8.912, 10.077], [7.579, 8.41, 7.73], [7.849, 2.363, 8.169], [9.241, 2.322, 12.217], [9.134, 9.117, 5.658], [2.31, 2.57, 18.12], [1.551, 3.405, 7.481], [7.046, 4.358, 9.774], [1.189, 8.236, 8.883], [7.102, 8.797, 12.656], [10.127, 6.014, 10.417], [4.61, 8.087, 11.789], [7.139, 3.821, 8.249], [3.469, 5.73, 11.668], [9.204, 5.132, 5.287], [2.104, 5.034, 11.175], [6.347, 9.361, 5.624], [3.873, 10.435, 6.027], [2.205, 4.842, 9.535], [5.907, 9.048, 11.619], [7.524, 7.031, 5.543], [6.14, 6.092, 11.64], [1.656, 1.588, 10.21], [2.306, 0.413, 6.169], [3.908, 0.405, 9.665], [7.704, 5.474, 5.881], [7.001, 9.549, 8.725], [0.225, 5.644, 5.674], [2.143, 3.384, 5.939], [7.676, 8.526, 6.105], [5.615, 3.677, 7.72], [6.231, 4.824, 5.475], [2.024, 1.841, 5.435], [4.834, 6.607, 9.558], [8.751, 2.298, 10.678], [0.423, 7.21, 5.218], [0.58, 5.734, 7.268], [1.295, 9.807, 5.503], [1.266, 4.502, 5.11], [0.193, 8.676, 5.943], [4.706, 6.601, 11.162], [7.303, 5.095, 11.174], [7.752, 1.596, 9.618], [8.667, 5.965, 11.092], [7.456, 9.33, 14.161], [7.323, 8.104, 15.276], [4.825, 1.114, 10.805], [9.256, 6.833, 22.056], [0.556, 0.154, 20.091], [7.506, 9.586, 23.829], [5.759, 8.297, 23.449], [4.004, 0.207, 20.145], [2.26, 4.314, 21.866], [3.963, 7.372, 16.574], [4.01, 1.903, 23.888], [0.527, 5.405, 20.204], [0.028, 1.368, 12.33], [4.098, 8.162, 19.981], [9.262, 3.055, 23.454], [0.508, 0.47, 22.355], [5.764, 4.305, 21.869], [0.512, 1.904, 23.883], [9.132, 7.905, 17.943], [7.464, 2.892, 20.128], [0.412, 8.132, 19.866], [9.257, 8.298, 23.448], [9.3, 9.335, 19.693], [4.003, 9.588, 23.823], [7.507, 7.146, 23.876], [0.957, 7.18, 16.51], [7.598, 8.156, 20.026], [5.807, 0.004, 18.106], [6.333, 10.376, 14.694], [7.508, 5.714, 22.349], [7.513, 1.436, 18.672], [7.446, 5.444, 20.203], [2.3, 7.905, 18.431], [5.778, 9.278, 19.79], [0.448, 2.926, 19.787], [2.27, 9.401, 19.802], [4.005, 7.148, 23.875], [4.008, 4.343, 23.821], [2.235, 3.954, 19.697], [9.259, 4.006, 19.739], [0.503, 9.589, 23.82], [4.006, 5.717, 22.349], [2.314, 8.755, 16.531], [5.912, 2.619, 18.099], [7.512, 1.901, 23.89], [4.008, 0.47, 22.361], [0.51, 4.344, 23.817], [4.024, 6.695, 18.513], [5.762, 9.556, 21.871], [2.259, 6.836, 22.051], [5.762, 3.052, 23.456], [2.261, 1.584, 22.067], [7.466, 0.183, 20.253], [5.758, 6.83, 22.059], [2.314, 5.392, 18.291], [2.255, 9.56, 21.866], [9.26, 4.309, 21.866], [2.261, 3.055, 23.452], [5.761, 1.58, 22.074], [3.971, 1.456, 18.268], [5.786, 5.254, 18.026], [9.259, 1.584, 22.07], [7.51, 0.467, 22.362], [4.066, 2.883, 19.826], [9.26, 5.443, 18.292], [4.124, 5.411, 20.196], [2.257, 8.3, 23.445], [10.401, 2.533, 15.683], [5.745, 4.028, 19.765], [0.507, 5.719, 22.344], [7.512, 4.342, 23.824], [9.252, 9.559, 21.869], [7.584, 6.681, 18.639], [0.552, 6.631, 18.474], [0.508, 7.148, 23.871], [0.352, 1.569, 18.006], [2.202, 1.078, 13.599], [9.603, 7.942, 15.723], [9.542, 4.019, 14.869], [9.678, 3.678, 13.035], [9.651, 5.706, 15.175], [1.969, 1.963, 11.982], [4.325, 0.926, 14.213], [7.2, 3.999, 12.342], [5.917, 7.82, 18.23], [9.046, 0.133, 18.165], [4.273, 1.945, 16.262], [5.531, 2.818, 14.069], [9.03, 9.678, 14.25], [0.16, 0.717, 14.465], [2.537, 10.374, 17.958], [5.543, 8.955, 16.323], [3.688, 9.688, 15.389], [0.655, 9.724, 15.912], [8.954, 2.726, 18.118], [5.583, 3.632, 16.226]]}, "structure_after_r2SCAN": {"cell_angstrom": [10.5, 10.5, 29.0], "elements": "O O Si O Si O O O O O Si Si O O O O O O O Si O O Si O O O O O Si O O O O Si O Si O Si O O Si O O O Si O O O Si O Si Si Si Si Si O O O O O O O O O Si Si Si Si O Si O Si O O O Hf O O O O O O O Hf Hf O O O O O Hf Hf O O O O O O Hf Hf O O Hf O Hf O O Hf Hf O Hf Hf O O Hf O Hf O O Hf O O O O O O Hf O Hf O O Hf O O O Hf O Hf Hf O O Hf Hf O Tb O Tb Ti O O Ti Tb O O O O O O Tb O Tb O O O Tb", "tags": "111011001000011111000100110010101011101010011011010000000011000001111111212212121112222111212211112111111221122112221222212122221122111211222112111111111111111111111", "positions_angstrom": [[2.032, 3.698, 12.13], [10.2, 4.7, 9.371], [2.369, 0.418, 9.316], [2.556, 7.418, 8.579], [7.244, 2.776, 13.527], [7.895, 3.33, 14.956], [2.048, 0.667, 7.752], [3.734, 3.728, 5.819], [1.628, 9.53, 9.728], [0.396, 8.59, 7.535], [4.088, 7.032, 8.229], [5.14, 9.681, 6.7], [4.251, 5.845, 7.142], [4.075, 2.102, 11.577], [5.42, -0.027, 11.95], [8.17, 1.532, 12.992], [0.071, 7.363, 9.703], [0.74, 5.805, 11.564], [7.866, 5.01, 7.43], [4.957, 4.532, 6.503], [5.914, 10.472, 7.902], [8.216, 0.014, 9.208], [1.022, 4.642, 8.393], [4.654, 8.32, 7.439], [6.351, 1.584, 10.188], [6.402, 8.893, 10.06], [7.579, 8.41, 7.73], [7.849, 2.363, 8.169], [9.471, 2.1, 12.128], [9.134, 9.117, 5.658], [2.818, 1.944, 18.126], [1.551, 3.405, 7.481], [7.076, 4.285, 9.789], [1.189, 8.236, 8.883], [7.357, 8.722, 12.525], [10.106, 5.977, 10.418], [4.786, 8.032, 11.884], [7.139, 3.821, 8.249], [3.393, 5.854, 11.656], [9.204, 5.132, 5.287], [2.1, 5.011, 11.199], [6.347, 9.361, 5.624], [3.873, 10.435, 6.027], [2.187, 4.828, 9.555], [6.058, 9.001, 11.627], [7.524, 7.031, 5.543], [6.082, 5.888, 11.666], [1.793, 1.606, 10.209], [2.306, 0.413, 6.169], [3.97, 0.306, 9.68], [7.704, 5.474, 5.881], [7.001, 9.549, 8.725], [0.225, 5.644, 5.674], [2.143, 3.384, 5.939], [7.676, 8.526, 6.105], [5.615, 3.677, 7.72], [6.231, 4.824, 5.475], [2.024, 1.841, 5.435], [4.842, 6.64, 9.573], [8.974, 2.156, 10.585], [0.423, 7.21, 5.218], [0.58, 5.734, 7.268], [1.295, 9.807, 5.503], [1.266, 4.502, 5.11], [0.193, 8.676, 5.943], [4.732, 6.576, 11.182], [7.32, 4.986, 11.208], [7.872, 1.545, 9.578], [8.638, 5.933, 11.088], [7.83, 9.041, 14.067], [7.728, 7.711, 15.057], [4.943, 1.052, 10.765], [9.779, 6.156, 22.004], [1.062, -0.514, 20.042], [8.029, 8.908, 23.778], [6.282, 7.62, 23.398], [4.522, -0.457, 20.108], [2.784, 3.636, 21.815], [4.426, 6.819, 16.522], [4.533, 1.226, 23.837], [1.065, 4.76, 20.128], [0.282, 1.199, 12.322], [4.603, 7.51, 19.92], [9.786, 2.377, 23.403], [1.031, -0.208, 22.304], [6.287, 3.628, 21.818], [1.035, 1.226, 23.832], [9.576, 7.268, 17.884], [7.993, 2.23, 20.08], [0.891, 7.466, 19.785], [9.78, 7.62, 23.397], [9.764, 8.644, 19.648], [4.527, 8.91, 23.772], [8.031, 6.468, 23.825], [1.38, 6.687, 16.43], [8.081, 7.474, 19.998], [6.282, -0.6, 18.061], [6.71, 10.026, 14.709], [8.031, 5.037, 22.298], [8.036, 0.806, 18.618], [7.955, 4.778, 20.145], [2.782, 7.267, 18.366], [6.286, 8.64, 19.729], [0.991, 2.268, 19.838], [2.787, 8.716, 19.761], [4.528, 6.47, 23.824], [4.531, 3.665, 23.77], [2.754, 3.344, 19.651], [9.798, 3.346, 19.69], [1.027, 8.911, 23.769], [4.53, 5.039, 22.298], [2.751, 8.209, 16.477], [6.447, 2.02, 18.046], [8.035, 1.224, 23.839], [4.532, -0.208, 22.31], [1.033, 3.667, 23.766], [4.513, 6.08, 18.438], [6.285, 8.878, 21.82], [2.782, 6.158, 22.0], [6.286, 2.374, 23.405], [2.784, 0.906, 22.016], [7.969, -0.478, 20.191], [6.281, 6.152, 22.008], [2.823, 4.765, 18.194], [2.779, 8.882, 21.814], [9.784, 3.631, 21.815], [2.784, 2.378, 23.4], [6.284, 0.903, 22.023], [4.498, 0.844, 18.281], [6.27, 4.663, 17.988], [9.782, 0.906, 22.019], [8.033, -0.211, 22.311], [4.602, 2.24, 19.81], [9.764, 4.79, 18.25], [4.624, 4.766, 20.128], [2.78, 7.622, 23.394], [10.702, 2.266, 15.39], [6.277, 3.391, 19.724], [1.03, 5.041, 22.293], [8.036, 3.664, 23.773], [9.775, 8.881, 21.818], [8.065, 6.031, 18.583], [1.037, 5.992, 18.366], [1.032, 6.471, 23.82], [0.931, 0.796, 18.165], [2.566, 0.865, 13.473], [10.007, 7.575, 15.675], [9.802, 3.716, 14.723], [9.81, 3.515, 12.876], [9.921, 5.392, 15.154], [2.224, 1.928, 11.972], [4.636, 0.491, 14.262], [7.297, 3.874, 12.36], [6.426, 7.22, 18.15], [9.526, -0.565, 18.12], [4.7, 1.39, 16.293], [5.766, 2.452, 14.036], [9.403, 9.388, 14.17], [0.581, 0.369, 14.396], [3.028, 9.756, 17.958], [5.988, 8.409, 16.244], [4.099, 9.138, 15.307], [1.129, 9.312, 15.884], [9.55, 2.023, 18.111], [5.963, 3.138, 16.219]]}, "notes_on_the_results": {"known_limit": "Where our DFT code holds a lanthanide's 4f shell in the core, it uses pslibrary's PAW files with an added f projector. That projector was set by agreement with VASP, so a repeat in VASP isn't wholly independent. "}, "run_times": ["melt and quench of 2 cells with the learned potential PET-MAD, 64 runs (165 atoms): 2,053 to 5,616 s each on 4 vCPUs (AMD EPYC, Intel Xeon).", "r²SCAN relaxation in our DFT code, 128 runs (165 atoms): 130 to 933 s each on 16 vCPUs (AMD EPYC, Intel Xeon).", "HSE06 single point in our DFT code, 4 runs (165 atoms): 661 to 766 s each on 16 vCPUs (AMD EPYC)."]}